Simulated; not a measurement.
{"formula": "C3H10CuO8", "space_group": "P-1", "property": "orbital make-up of the electronic states", "method": {"name": "r²SCAN+rVV10, with Löwdin's projections of the states", "program": "our DFT code", "known_error": "In our tests on 61 crystals, our DFT code and VASP agreed within 0.05 eV on a centre and 1 point on a share nine times in ten, but another choice of orbitals often changes a share by 10 to 60% of itself, and typically moves a centre by 0.1 eV, or by 0.3 for an early metal's d and 0.7 for a metal's p."}, "notes": ["Our DFT code projects the states on free atoms' orbitals, made orthogonal by Löwdin's method, and our own script averages over energy, so counts and shares are approximate.", "A shell's centre is the mean energy of the middle 80% of its filled states, over all its element's atoms, and its marks are the means around their 10% and 90% points. Its count includes its share of the bonds, so a formally empty shell has one too.", "What a shell has below the lowest energy that is counted, as in the 2s bands of N, O and F, is left out, so its count can be short.", "Energies are from the valence-band top, and states are counted down to −12 eV. A shell may have gaps between its marks, so its centre is a mean and needn't be a level. Weight in a distant band can pull a mark far out, and the centre too.", "The shares of the highest filled and the lowest empty state are means over any states that are degenerate with them. Those within 0.3 eV can differ, since a flatter band nearby can outweigh that state.", "The rest of the states lies in shells that aren't named, such as most elements' outer s, or in no orbital, as between the atoms. Most metals' empty p shells aren't projected on, so their neighbours' counts and shares take in part of that weight.", "The remaining notes are on the crystal's structure and ground state.", "r²SCAN binds monovalent Cu in oxides too weakly against divalent Cu and the metal, by about 0.1 eV for each Cu atom in our test against measurement. So it makes Cu₂O unstable against CuO and Cu, though the real one is stable.", "Without a U, the gap in r²SCAN+rVV10 of a compound with moments on an open d shell can be several times too narrow.", "r²SCAN+rVV10 can choose the wrong magnetic order, or give one to a crystal that really has none."], "caution": "The crystal's structure or ground state is in some doubt; see the notes after the results.", "values": {"filled_shells": {"Cu 3d": {"electrons_per_atom": 9.2, "centre_eV": -2.04, "lower_mark_eV": -4.6, "upper_mark_eV": -0.6}, "H 1s": {"electrons_per_atom": 0.4, "centre_eV": -7.29, "lower_mark_eV": -9.1, "upper_mark_eV": -3.9}, "C 2p": {"electrons_per_atom": 2.2, "centre_eV": -6.16, "lower_mark_eV": -8.8, "upper_mark_eV": -2.7}, "O 2p": {"electrons_per_atom": 4.9, "centre_eV": -4.56, "lower_mark_eV": -8.5, "upper_mark_eV": -1.6}}, "shares_within_0.3_eV_of_the_valence_band_top_percent": {"Cu 3d": 64, "O 2p": 31, "the rest": 4}, "shares_within_0.3_eV_of_the_conduction_band_bottom_percent": {"Cu 3d": 70, "O 2p": 23, "H 1s": 1, "the rest": 5}, "shares_of_the_highest_filled_state_percent": {"Cu 3d": 68, "O 2p": 27, "the rest": 4}, "shares_of_the_lowest_empty_state_percent": {"Cu 3d": 71, "O 2p": 22, "H 1s": 1, "the rest": 6}, "other_spins_edge_below_the_valence_band_top_eV": 0.28, "other_spins_edge_above_the_conduction_band_bottom_eV": 2.96, "top_and_bottom_have_opposite_spins": false}, "structure": {"cell": {"a": 5.136, "b": 7.531, "c": 9.948, "alpha": 106.36, "beta": 98.28, "gamma": 94.01}, "sites": [["Cu", "1a", 0, 0, 0], ["Cu", "1b", 0, 0, 0.5], ["H", "2i", 0.1557, 0.5445, 0.291], ["H", "2i", 0.2276, 0.9867, 0.7328], ["H", "2i", 0.2445, 0.9663, 0.2901], ["H", "2i", 0.265, 0.4593, 0.1288], ["H", "2i", 0.2627, 0.2781, 0.8765], ["H", "2i", 0.3159, 0.8088, 0.6267], ["H", "2i", 0.3098, 0.3592, 0.688], ["H", "2i", 0.3646, 0.33, 0.5324], ["H", "2i", 0.3887, 0.841, 0.3761], ["H", "2i", 0.4707, 0.1691, 0.9395], ["C", "2i", 0.1353, 0.6308, 0.8769], ["C", "2i", 0.1457, 0.42, 0.2016], ["C", "2i", 0.2887, 0.2759, 0.2512], ["O", "2i", 0.1691, 0.8884, 0.6399], ["O", "2i", 0.2108, 0.7941, 0.9612], ["O", "2i", 0.2191, 0.8915, 0.3551], ["O", "2i", 0.248, 0.1045, 0.1778], ["O", "2i", 0.2874, 0.5068, 0.8608], ["O", "2i", 0.2906, 0.1542, 0.8848], ["O", "2i", 0.3342, 0.2645, 0.6016], ["O", "2i", 0.4549, 0.3319, 0.3635]], "relaxed_in": "r²SCAN+rVV10", "starting_structure": "a measured one from the Crystallography Open Database"}, "ground_state": {"method": "r²SCAN+rVV10", "program": "our DFT code", "energy_above_hull_meV_per_atom": 52, "magnetic_order": "ferromagnetic", "kind_of_order_is_decided_in_this_method": false}, "notes_on_the_results": {"notes": ["The remaining notes are on the crystal's structure and ground state.", "The magnetic order is undecided, since the lowest states are too close to rank with confidence."]}, "run_times": {"this_property": ["Our DFT code, r²SCAN+rVV10 single point with density of states (44 atoms, 60 k-points, 528-point k-mesh for the density of states, spin-polarised): 3.0 min on 16 vCPUs (AMD EPYC)."]}}